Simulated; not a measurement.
{"formula": "Bi4FeS7", "space_group": "C2/m", "property": "surface energy and band edges", "of": {"face": "(0 1 0)", "termination": "Bi4FeS7, with Bi4FeS7 at 1.99 Å beneath it as cut"}, "method": {"name": "r²SCAN on a slab", "program": "dft", "known_error": "Magnets with a gap are untested, and on ten faces of other crystals ionisation energies were on average 0.8 eV too low in r²SCAN and 0.4 eV off in HSE06, and up to 1.7 and 1.1 too low."}, "notes": ["The slab was started in the crystal's magnetic order, and no other was tried at the face.", "The band edges are the crystal's own, and leave out the face's states in the gap.", "The moments are sizes, for each element's outermost atoms, however deep those lie. Each is within a sphere whose radius is about 0.4 of its atom's shortest bond, so a change in that bond at the face changes the value by that alone.", "The cut breaks 10.9 Bi–S (2.74 to 2.99 Å) and 2.7 Fe–S (2.70 Å) bonds per nm², for the two new faces together.", "The slab's atoms weren't shaken in DFT, so any distortion that orders the orbitals at the face may have been missed. In our tests with a U on six faces whose ions have a choice of orbitals, shaking lowered two surface energies, by 12 and 23%.", "The slab is bare and stoichiometric. A learned potential (PET-OMat) chose its cut and starting positions, from which r²SCAN relaxed it, with its middle held. A reconstruction may have been missed.", "The remaining notes are on the crystal's structure and ground state.", "r²SCAN's large moments can open a gap in a chalcogenide or pnictide of Fe, Co or Ni that is really a metal, as FeSe is, though a real gap may also be over twice as wide.", "r²SCAN can choose the wrong magnetic order, or give one to a crystal that really has none."], "caution": "Some of these results are doubtful; see the notes after them.", "values": {"surface_energy_J_per_m2": 0.39, "ionisation_energy_eV": 4.78, "electron_affinity_eV": 4.15, "gap_at_face_eV": 0.35, "filled_surface_states_above_valence_top_eV": 0.28, "tensile_surface_stress_averaged_over_directions_N_per_m": 0.1, "outer_atoms_move_out_from_slab_middle_A": {"Fe": -0.69, "Bi": {"least": -0.3, "greatest": -0.04}, "S": {"least": -0.24, "greatest": 0.17}}, "moment_within_spheres_of_topmost_atoms_μB": {"Fe": 3.28}, "their_moment_within_spheres_in_the_crystal_μB": {"Fe": 3.38}}, "structure": {"cell": {"a": 12.75, "b": 3.985, "c": 11.936, "beta": 104.33}, "sites": [["Bi", "4i", 0.1202, 0, 0.4233], ["Bi", "4i", 0.3175, 0, 0.1563], ["Fe", "2a", 0, 0, 0], ["S", "2d", 0, 0.5, 0.5], ["S", "4i", 0.0306, 0, 0.8103], ["S", "4i", 0.2535, 0, 0.6395], ["S", "4i", 0.3534, 0, 0.9505]], "relaxed_in": "r²SCAN", "starting_structure": "a measured one from the Crystallography Open Database", "slab": {"atoms": 216, "thickness_A": 17.9, "surface_cell": {"a": 12.75, "b": 23.87, "gamma": 104.3}}}, "ground_state": {"method": "r²SCAN", "program": "dft", "energy_above_hull_meV_per_atom": 31, "magnetic_order": "antiferromagnetic"}, "notes_on_the_results": {"notes": ["Relaxed in a learned potential, the crystal itself gains a little by distorting, which may have lowered this surface energy by up to 0.03 J/m².", "HSE06 wasn't run on this slab, and so gives no band edges, but it gives the crystal a gap of 1.77 eV.", "The surface stress isn't converged with thickness: a thinner slab gives 0.6 N/m.", "The values leave out spin–orbit coupling, which takes the crystal's gap from 0.63 to 0.00 eV, and can move both band edges. If it inverts the bands, the real face may have states that cross the gap."]}, "run_times": {"this_property": ["The learned potential PET-OMat, first guess at the structure, which DFT may not use (24 atoms): 7 s on 4 vCPUs (Intel Xeon).", "The learned potential PET-OMat, screening and relaxations of candidate slabs, 4 runs: from 8 s (at most 96 atoms) to 17 min (at most 96 atoms, 14 faces) on 16 vCPUs, summing to 22 min.", "r²SCAN single point, 10 runs (spin-polarised): from 26 s (24 atoms, 10 k-points, cell with vacuum) to 7.3 min (144 atoms, 6 k-points, cell with vacuum) on 16 vCPUs (AMD EPYC), summing to 26 min.", "r²SCAN single point, 4 runs (6 k-points, spin-polarised, cell with vacuum): from 5.8 min (144 atoms) to 47 min (216 atoms) on 32 vCPUs, summing to 86 min.", "r²SCAN relaxation in a fixed cell, 4 runs (spin-polarised, cell with vacuum): from 55 s (24 atoms, 12 k-points, 7 steps) to 5.3 min (144 atoms, 2 k-points, 7 steps) on 16 vCPUs (AMD EPYC), summing to 13 min.", "r²SCAN relaxation in a fixed cell, 4 runs (spin-polarised, cell with vacuum): from 7.9 min (144 atoms, 4 k-points, 9 steps) to 36 min (216 atoms, 2 k-points, 12 steps) on 32 vCPUs (AMD EPYC), summing to 64 min.", "r²SCAN single point with band energies, 4 runs (spin-polarised): from 16 s (24 atoms, 20 k-points, bands at 1 k-point) to 12 min (144 atoms, 6 k-points, bands at 14 k-points, cell with vacuum) on 16 vCPUs (AMD EPYC), summing to 17 min.", "r²SCAN single point with band energies, 2 runs (216 atoms, 6 k-points, bands at 10 k-points, spin-polarised, cell with vacuum): 25 to 42 min each on 32 vCPUs (Intel Xeon).", "HSE06 single point with band energies (24 atoms, 20 k-points, bands at 2 k-points, spin-polarised): 93 s on 32 vCPUs (AMD EPYC).", "HSE06 single point (24 atoms, 10 k-points, spin-polarised, cell with vacuum): 73 min on 16 vCPUs (AMD EPYC).", "HSE06 single point, with its SCF unconverged (96 atoms, 2 k-points, spin-polarised, cell with vacuum): 44 min on 32 vCPUs (Intel Xeon).", "HSE06 single point, out of memory (96 atoms, 2 k-points, spin-polarised, cell with vacuum): 13 s on 16 vCPUs (AMD EPYC).", "Together these used 180 vCPU-hours.", "These runs were for 4 cuts of its faces together."]}}